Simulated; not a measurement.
{"formula": "CaYIr", "space_group": "C2/m", "property": "Bader charges", "method": {"name": "r²SCAN, with Bader's analysis of the density", "program": "our DFT code", "known_error": "In our tests on over 100 crystals, our DFT code's and VASP's mean charges of an element differed by 0.01 e in the median, and by about 0.3 e at most, in perchlorates, where our DFT code's match a calculation with all the electrons."}, "notes": ["A Bader charge is not an oxidation state: in a salt it's usually smaller, and in an alloy it also counts how the atoms share the space.", "Our own script averages the atoms' charges, and gives any maximum of the density on a bond between two like atoms of a non-metal or metalloid to those atoms.", "Electrons between the atoms, as in an electride, count as an atom's unless the density has a maximum there.", "The values leave out spin–orbit coupling."], "structure": {"cell": {"a": 11.946, "b": 4.099, "c": 8.126, "beta": 126.6}, "sites": [["Ca", "4i", 0.0767, 0, 0.365], ["Y", "4i", 0.3118, 0, 0.908], ["Ir", "4i", 0.3776, 0, 0.3145]], "relaxed_in": "r²SCAN", "starting_structure": "a calculated one from the Alexandria database"}, "values": {"mean_charges_e": {"Ca": 1.29, "Y": 1.11, "Ir": -2.41}, "mean_basin_volumes_Å3": {"Ca": 16.0, "Y": 24.5, "Ir": 39.4}}, "ground_state": {"method": "r²SCAN", "program": "our DFT code", "energy_above_hull_meV_per_atom": 62, "magnetic_order": "none"}, "run_times": {"this_property": ["Our DFT code, r²SCAN single point with Bader charges (6 atoms, 540 k-points): 13 s on 4 vCPUs (AMD EPYC)."]}}